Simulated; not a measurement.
{"formula": "BaB2Se6", "space_group": "Cmce", "property": "vacancy", "of": {"defect": "B vacancy", "charge": 0}, "method": {"name": "r²SCAN supercell, relaxed in a fixed cell", "program": "dft", "known_error": "In 25 pure metals the vacancy's energy was 0.3 eV from the measured one on average and up to 1.1 eV off, and five vacancies other than O's in compounds with a gap were 0.2 to 1.1 eV too low; no alloy or metallic compound was checked, and of magnetic compounds only two oxides, whose O vacancies were 0.3 and 0.9 eV too high."}, "notes": ["It is in a supercell of 72 atoms that repeats every 13.0 Å.", "In the compound the chemical potential of B is at most its element's, and wherever it is lower, the vacancy costs less by as much.", "Only the neutral defect was calculated, though in a crystal with a gap a charged one may cost less.", "The remaining notes are on the crystal's structure and ground state.", "The gap in r²SCAN is typically 20 to 30% too narrow, by our tests."], "values": {"formation_energy_with_its_atom_put_in_its_element_eV": 2.08, "the_same_with_no_atom_moved_eV": 2.95, "element_as": "α-rhombohedral B (space group R-3m)", "change_of_net_moment_muB": 1.0}, "structure": {"cell": {"a": 11.398, "b": 7.715, "c": 10.515}, "sites": [["Ba", "4a", 0, 0, 0], ["B", "8d", 0.3867, 0, 0], ["Se", "8f", 0, 0.0993, 0.3634], ["Se", "16g", 0.208, 0.1853, 0.5921]], "relaxed_in": "r²SCAN", "starting_structure": "a measured one from the Crystallography Open Database"}, "ground_state": {"method": "r²SCAN", "program": "dft", "energy_above_hull_meV_per_atom": 4, "magnetic_order": "none"}, "notes_on_the_results": {"notes": ["Relaxing moves the nearest atoms: 4 Se by between 0.60 Å inwards and 0.35 Å outwards. The distances that shorten by 0.4 Å or more, to under 3.6 Å, are 1 Ba–Se from 3.90 to 3.29 Å, 1 Se–Se from 3.44 to 2.37 Å, 1 Ba–Se from 3.90 to 3.49 Å and 1 B–Se from 4.05 to 3.22 Å.", "The crystal's gap in r²SCAN is 2.05 eV, and the vacancy leaves 1.0 empty states in it, about 0.6 eV above the valence band, and 2.0 empty states in it, about 1.6 eV above the valence band.", "One Ba lies 7.9 Å away, about as far as the supercell reaches, yet its bond to one Se, which is 6.1 Å from the defect, goes from 3.78 to 3.95 Å. So the distortion may be that of the defect and its copies together, and a lone one's may differ. A learned potential (PET-OMat) gave DFT its first guess. It also pushed the atoms around this vacancy to look for other minima, and the lowest that it reached in that way led DFT to the form that counts. Such a search can miss a still lower one. Six further starting structures for DFT had a new bond between two of the vacancy's anions, or one anion moved into the empty site. Those gave no clearly lower form. Also relaxed: the same site from a starting structure with bonded anions, 0.11 eV higher (its largest move is Se's 0.89 Å and its shortest new contact is Se–Se at 2.36 Å); the same site from a starting structure with an anion in the empty site, 0.13 eV higher (its largest move is Se's 1.21 Å and its shortest new contact is Se–Se at 2.36 Å); the same site from its first guess, 0.28 eV higher (its largest move is Se's 0.76 Å and its shortest new contact is Se–Se at 2.35 Å); the same site from the undistorted crystal, 0.54 eV higher; the same site from a starting structure with bonded anions, 0.90 eV higher."]}, "run_times": {"this_property": ["The learned potential PET-OMat, relaxations of a supercell with a vacancy (71 atoms, 1 defect position): 58 s on 16 vCPUs (Intel Xeon).", "r²SCAN relaxation in a fixed cell, 10 runs (4 k-points): from 1.7 min (72 atoms, 8 steps) to 4.6 min (71 atoms, 9 steps) on 4 vCPUs, summing to 28 min.", "r²SCAN relaxation in a fixed cell (71 atoms, 4 k-points, spin-polarised, 11 steps): 9 s on one H100 GPU.", "r²SCAN relaxation in a fixed cell, 6 runs (71 atoms, 4 k-points, spin-polarised): from 47 s (4 steps) to 2.4 min (9 steps) on 16 vCPUs (AMD EPYC), summing to 8.8 min.", "r²SCAN single point, 21 runs: from 7 s (18 atoms, 16 k-points) to 14 min (71 atoms, 2×2×2 k-mesh, spin-polarised) on 4 vCPUs, summing to 58 min.", "r²SCAN single point, 2 runs: 4 s (72 atoms, 2×2×2 k-mesh) and 5 s (71 atoms, 4 k-points, spin-polarised) on one H100 GPU.", "r²SCAN single point, 2 runs (71 atoms, 2×2×2 k-mesh, spin-polarised): 84 s to 2.8 min each on 16 vCPUs.", "Together these used 9.5 vCPU-hours and 17 s of an H100.", "Its runs, timed or not, include those on the perfect crystal, but not any shared ones behind its element's energy."]}}